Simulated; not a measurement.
{"material": "amorphous SiO₂/largely crystalline HfO₂ with an oxide layer of 50% U and 50% Zr", "family": "dipole layers between amorphous silica and largely crystalline hafnia", "design": {"dopant": "U", "codopant": "Zr", "share": 50}, "added_cations_1e14_per_cm2": {"U": 3.63, "Zr": 3.63}, "method": "Learned potentials made this structure. NEP89 quenched the two films, and PET-MAD relaxed them, and then, with every mass set to 25 u, melted the middle of the stack at 5000 K, held it at 3200 K for 4.5 ps, cooled it to 1400 K in 9 ps and then to 100 K, and relaxed it. r²SCAN at 500 eV (PAW, Γ point, dipole correction) then relaxed it for up to 12 steps, towards 0.12 eV/Å. Atoms tagged 0 stayed where the potentials put them, and those tagged 2 moved as one body. The undoped stacks' and crystalline oxides' values were calculated beforehand in the DFT code, with the same PAW files. A threshold shift is the vacuum step of a blank, which is the same stack with a layer of HfO₂, less this stack's.", "check_against_measurements": "This method missed its check: for six elements, differences between mean shifts were 0.32 V off, where 0.25 was allowed and predicting no change gives 0.44. That supports a large change's direction, and not its size. The other quantities are unchecked. No measured shift was compared for U. No measured shift was compared for Zr.", "limits": "There is no silicon channel, gate metal or fixed charge, and the layer was put at the interface by hand. The potentials have no explicit long-range electrostatics. PET-MAD's energies favour large dipoles more than r²SCAN's do, so it probably exaggerates differences between layers. The slab's free faces can set its gap. The melt's height is fixed by an assumed volume for each oxide, which the added thickness mostly repeats.", "note": "This is one small glass. Its step scatters from glass to glass by 0.6 to 1.2 V, depending on the layer, so only the mean of many is a prediction. A state's shares are as the DFT code divides it among the atoms, and another division would give other shares.", "zero_of_the_shifts": "The blank only adds HfO₂ to HfO₂, which should shift nothing, yet its vacuum step lies 0.26 ± 0.05 V from that of the stack with no layer, for an unknown cause. So the zero of these shifts is unsure by about that much, and those from the blank were mostly more negative than the measured ones. This layer's mean shift is negative from the blank and positive from the stack with no layer, so the calculation doesn't show which way it moves a threshold.", "threshold_shift_of_all_cells_V": {"mean": -0.184, "standard_error": 0.067, "cells": 123, "mean_from_the_stack_with_no_layer": 0.084}, "r2SCAN": {"vacuum_step_hafnia_less_silica_eV": -1.725, "slab_gap_eV": 0.264, "highest_filled_state_shares": {"O": 0.91, "Si": 0.06, "Hf": 0.0, "U": 0.03, "Zr": 0.0}, "lowest_empty_state_shares": {"O": 0.1, "Si": 0.0, "Hf": 0.0, "U": 0.89, "Zr": 0.0}, "threshold_shift_V": 0.132, "largest_force_left_eV_per_angstrom": 0.095, "dopants": {"U": {"effective_coordination_number": 4.68, "oxygen_bond_angstrom": 2.023, "share_of_its_oxygens_on_Si": 0.14, "share_of_its_oxygens_on_Hf": 0.52}, "Zr": {"effective_coordination_number": 5.09, "oxygen_bond_angstrom": 2.07, "share_of_its_oxygens_on_Si": 0.05, "share_of_its_oxygens_on_Hf": 0.63}}, "Si_O_Si_bridges": 46, "oxygens_on_one_Si": 4, "O_O_bonds": 0}, "structure_from_the_learned_potentials": {"cell_angstrom": [10.5, 10.5, 30.0], "elements": "O O O Si O Si O Si O O O Si Si O Si O Si O O Si O O O Si Si O O O Si Si O Si O Si O Si O Si O Si O O Si O Si O O O O Si O O O O O O O O O O Si O Si O Si O O O O O Si O O O O O Hf O Hf Hf Hf Hf O O O O Hf O O Hf O O Hf O O Hf O O Hf O O O Hf O O O O Hf O Hf Hf O O O Hf O Hf O Hf O Hf O O Hf O O O O O O O O O O Hf Hf O Hf O Hf O O Hf O O O O U O O O O U O U O U O O O Zr Zr O O Zr Zr O O O O O O", "tags": "0001011001011100000101101101110001101010100110110100101011000011010100011111211122112121222222122211211121212212221112121112222121121121221221121111111111111111111111111111", "positions_angstrom": [[5.747, 2.725, 7.673], [1.735, 3.892, 5.705], [0.318, 4.396, 7.851], [6.162, 3.125, 9.179], [6.294, 5.914, 7.533], [3.276, 3.159, 10.467], [2.082, 4.024, 9.772], [0.259, 4.372, 6.224], [9.318, 0.576, 5.443], [8.365, 5.521, 12.208], [5.131, 6.697, 5.437], [9.885, 8.749, 11.234], [0.892, 4.973, 9.252], [0.534, 2.197, 12.17], [8.843, 1.992, 6.103], [10.344, 5.91, 5.82], [7.461, 5.685, 8.635], [9.013, 8.357, 6.083], [1.593, 8.544, 7.807], [6.829, 8.932, 11.002], [6.5, 4.325, 5.482], [5.766, 8.923, 9.771], [6.102, 9.464, 17.379], [5.953, 2.95, 6.084], [1.688, 8.034, 9.314], [6.632, 7.719, 12.081], [3.918, 0.04, 8.67], [10.147, 5.135, 10.301], [9.934, 5.708, 11.814], [4.321, 8.985, 9.021], [9.634, 3.344, 5.613], [9.035, 6.769, 6.285], [1.346, 0.962, 8.475], [1.338, 3.45, 12.842], [5.88, 2.26, 12.373], [6.416, 5.857, 5.904], [0.506, 8.777, 10.093], [2.049, 9.017, 6.324], [6.741, 1.838, 9.981], [10.226, 0.905, 8.506], [7.072, 6.338, 10.051], [4.352, 7.884, 7.776], [3.193, 3.701, 6.433], [1.53, 6.445, 9.195], [6.976, 6.178, 11.671], [0.735, 9.336, 5.467], [3.123, 8.41, 9.972], [5.804, 5.247, 12.278], [9.304, 1.963, 7.672], [6.962, 1.395, 11.514], [8.743, 6.346, 7.858], [9.842, 10.011, 7.779], [0.463, 4.822, 12.71], [4.4, 3.028, 5.52], [8.399, 8.827, 10.554], [3.531, 5.275, 6.914], [4.811, 3.717, 9.965], [1.858, 10.312, 13.738], [7.236, 1.981, 5.768], [2.794, 10.474, 6.432], [9.833, 9.723, 6.179], [7.792, 6.409, 5.33], [9.908, 1.158, 11.639], [8.442, 1.715, 12.093], [3.943, 6.858, 6.54], [9.821, 1.098, 10.036], [7.516, 4.09, 8.952], [10.151, 7.322, 11.996], [2.828, 7.73, 5.726], [3.059, 2.506, 7.555], [2.815, 0.906, 7.784], [6.627, 10.339, 11.787], [7.92, 1.156, 15.826], [2.488, 4.209, 17.09], [4.278, 4.702, 14.897], [2.063, 9.771, 16.91], [0.533, 5.663, 24.24], [7.807, 5.626, 16.139], [4.185, 3.304, 16.501], [2.381, 4.173, 19.255], [2.284, 8.328, 23.135], [7.532, 5.664, 24.24], [0.546, 7.935, 18.95], [5.831, 4.229, 17.263], [7.534, 6.916, 22.657], [2.267, 5.589, 20.699], [9.282, 8.327, 23.138], [5.816, 2.889, 20.966], [7.531, 4.192, 22.852], [5.78, 3.076, 23.142], [0.532, 9.443, 22.853], [9.281, 4.516, 24.667], [7.534, 0.412, 24.246], [7.53, 1.666, 22.664], [4.096, 2.885, 18.876], [0.532, 0.411, 24.247], [5.787, 9.765, 24.668], [2.282, 4.514, 24.67], [1.293, 0.782, 18.167], [7.825, 10.196, 19.818], [7.535, 9.445, 22.849], [4.218, 8.253, 18.929], [5.744, 4.228, 19.362], [2.36, 7.12, 16.606], [5.777, 1.708, 24.619], [6.706, 3.431, 14.709], [2.281, 6.956, 24.608], [0.652, 6.776, 20.586], [5.782, 6.959, 24.61], [4.031, 5.664, 24.238], [7.414, 1.523, 20.532], [4.029, 4.191, 22.85], [9.28, 9.763, 24.671], [9.284, 1.706, 24.619], [5.992, 9.264, 19.434], [9.272, 8.05, 20.904], [7.662, 6.51, 20.598], [2.28, 1.704, 24.621], [9.266, 8.913, 18.982], [5.78, 4.518, 24.664], [3.846, 1.617, 20.508], [5.814, 5.653, 20.795], [0.541, 5.339, 18.724], [2.28, 3.074, 23.145], [0.532, 6.916, 22.655], [4.033, 6.916, 22.655], [2.285, 9.762, 24.666], [5.786, 8.111, 21.042], [9.285, 6.957, 24.612], [7.403, 2.544, 18.778], [2.454, 3.012, 20.959], [0.532, 1.664, 22.663], [2.311, 8.034, 21.064], [2.623, 0.442, 19.593], [9.28, 3.076, 23.144], [3.968, 6.87, 20.527], [4.029, 1.665, 22.663], [5.785, 8.328, 23.136], [9.469, 5.476, 20.738], [4.035, 0.411, 24.246], [4.037, 9.444, 22.852], [9.068, 2.728, 20.865], [9.399, 3.94, 19.313], [0.532, 4.191, 22.853], [0.85, 2.794, 18.597], [2.89, 3.674, 12.164], [4.248, 9.859, 15.421], [7.212, 7.361, 16.439], [5.643, 1.755, 16.676], [4.071, 5.419, 19.034], [10.072, 0.131, 18.655], [7.227, 8.856, 15.098], [7.406, 2.94, 16.553], [2.998, 1.615, 16.809], [2.398, 0.687, 15.193], [7.427, 7.736, 18.935], [4.987, 3.7, 13.424], [7.66, 5.034, 19.114], [9.288, 7.967, 17.058], [9.296, 3.542, 17.212], [3.711, 8.448, 16.945], [6.182, 10.499, 15.698], [1.547, 3.1, 14.415], [0.174, 5.357, 15.821], [0.726, 3.533, 16.335], [0.532, 6.751, 17.127], [4.154, 2.19, 14.602], [10.067, 10.102, 12.137], [5.519, 0.456, 20.336], [3.2, 1.625, 10.543], [5.253, 7.145, 16.307], [0.602, 1.416, 16.177]]}, "structure_after_r2SCAN": {"cell_angstrom": [10.5, 10.5, 30.0], "elements": "O O O Si O Si O Si O O O Si Si O Si O Si O O Si O O O Si Si O O O Si Si O Si O Si O Si O Si O Si O O Si O Si O O O O Si O O O O O O O O O O Si O Si O Si O O O O O Si O O O O O Hf O Hf Hf Hf Hf O O O O Hf O O Hf O O Hf O O Hf O O Hf O O O Hf O O O O Hf O Hf Hf O O O Hf O Hf O Hf O Hf O O Hf O O O O O O O O O O Hf Hf O Hf O Hf O O Hf O O O O U O O O O U O U O U O O O Zr Zr O O Zr Zr O O O O O O", "tags": "0001011001011100000101101101110001101010100110110100101011000011010100011111211122112121222222122211211121212212221112121112222121121121221221121111111111111111111111111111", "positions_angstrom": [[5.747, 2.725, 7.673], [1.735, 3.892, 5.705], [0.318, 4.396, 7.851], [6.146, 3.146, 9.18], [6.294, 5.914, 7.533], [3.263, 3.172, 10.466], [2.032, 3.993, 9.783], [0.259, 4.372, 6.224], [9.318, 0.576, 5.443], [8.326, 5.544, 12.198], [5.131, 6.697, 5.437], [9.873, 8.782, 11.212], [0.878, 4.981, 9.248], [0.552, 2.22, 12.228], [8.843, 1.992, 6.103], [10.344, 5.91, 5.82], [7.461, 5.685, 8.635], [9.013, 8.357, 6.083], [1.593, 8.544, 7.807], [6.826, 8.976, 10.988], [6.5, 4.325, 5.482], [5.761, 8.941, 9.768], [5.928, 10.02, 17.257], [5.953, 2.95, 6.084], [1.693, 8.031, 9.311], [6.631, 7.758, 12.072], [3.918, 0.04, 8.67], [10.115, 5.175, 10.279], [9.887, 5.754, 11.784], [4.318, 8.987, 9.015], [9.634, 3.344, 5.613], [9.035, 6.769, 6.285], [1.346, 0.962, 8.475], [1.32, 3.538, 12.826], [5.97, 2.265, 12.548], [6.416, 5.857, 5.904], [0.507, 8.773, 10.089], [2.049, 9.017, 6.324], [6.708, 1.896, 10.046], [10.226, 0.905, 8.506], [7.067, 6.361, 10.036], [4.352, 7.884, 7.776], [3.193, 3.701, 6.433], [1.55, 6.438, 9.206], [6.951, 6.22, 11.648], [0.735, 9.336, 5.467], [3.126, 8.407, 9.97], [5.749, 5.292, 12.211], [9.304, 1.963, 7.672], [6.975, 1.434, 11.562], [8.743, 6.346, 7.858], [9.842, 10.011, 7.779], [0.421, 4.882, 12.684], [4.4, 3.028, 5.52], [8.392, 8.87, 10.531], [3.531, 5.275, 6.914], [4.788, 3.74, 9.957], [1.445, 10.302, 14.051], [7.236, 1.981, 5.768], [2.794, 10.474, 6.432], [9.833, 9.723, 6.179], [7.792, 6.409, 5.33], [9.929, 1.187, 11.642], [8.471, 1.752, 12.098], [3.943, 6.858, 6.54], [9.851, 1.136, 10.042], [7.516, 4.09, 8.952], [10.099, 7.36, 11.992], [2.828, 7.73, 5.726], [3.059, 2.506, 7.555], [2.815, 0.906, 7.784], [6.632, 10.377, 11.776], [7.69, 1.712, 15.778], [2.38, 4.72, 17.031], [4.087, 4.846, 14.759], [1.906, 10.23, 17.044], [0.37, 6.272, 24.202], [7.681, 6.39, 16.177], [4.025, 3.687, 16.524], [2.218, 4.75, 19.198], [2.121, 8.937, 23.097], [7.369, 6.273, 24.202], [0.303, 8.403, 18.845], [5.686, 4.723, 17.205], [7.371, 7.525, 22.618], [2.088, 6.18, 20.625], [9.12, 8.936, 23.1], [5.664, 3.485, 20.924], [7.368, 4.801, 22.814], [5.617, 3.685, 23.104], [0.369, 10.051, 22.814], [9.118, 5.125, 24.629], [7.371, 1.02, 24.208], [7.368, 2.274, 22.626], [3.949, 3.458, 18.827], [0.37, 1.02, 24.208], [5.624, 10.373, 24.63], [2.12, 5.123, 24.632], [1.211, 1.289, 18.281], [7.645, 10.776, 19.752], [7.372, 10.054, 22.811], [4.058, 8.792, 18.871], [5.575, 4.833, 19.335], [2.055, 7.587, 16.565], [5.614, 2.317, 24.58], [6.575, 3.901, 14.702], [2.118, 7.565, 24.57], [0.478, 7.352, 20.55], [5.619, 7.568, 24.572], [3.868, 6.273, 24.2], [7.264, 2.082, 20.531], [3.866, 4.8, 22.812], [9.118, 10.372, 24.632], [9.121, 2.315, 24.58], [5.808, 9.861, 19.349], [9.099, 8.647, 20.853], [7.486, 7.116, 20.56], [2.117, 2.313, 24.583], [9.102, 9.502, 18.947], [5.617, 5.127, 24.626], [3.724, 2.233, 20.509], [5.648, 6.254, 20.761], [0.341, 5.837, 18.664], [2.117, 3.682, 23.107], [0.369, 7.524, 22.617], [3.87, 7.525, 22.617], [2.122, 10.371, 24.627], [5.625, 8.733, 20.98], [9.122, 7.566, 24.574], [7.312, 3.138, 18.798], [2.307, 3.617, 20.904], [0.369, 2.273, 22.625], [2.132, 8.62, 21.002], [2.526, 0.979, 19.685], [9.118, 3.685, 23.106], [3.791, 7.462, 20.494], [3.866, 2.274, 22.625], [5.622, 8.937, 23.098], [9.288, 6.062, 20.708], [3.872, 1.02, 24.208], [3.874, 10.053, 22.814], [8.919, 3.31, 20.851], [9.209, 4.519, 19.303], [0.37, 4.8, 22.815], [0.754, 3.308, 18.524], [2.864, 3.746, 12.157], [3.945, 10.212, 15.415], [7.038, 8.109, 16.372], [5.528, 2.217, 16.9], [3.913, 6.002, 18.993], [9.985, 0.698, 18.817], [6.887, 9.554, 14.951], [7.261, 3.416, 16.618], [2.718, 2.121, 16.784], [2.052, 0.97, 15.247], [7.251, 8.328, 18.855], [4.945, 3.79, 13.394], [7.49, 5.621, 19.083], [9.094, 8.644, 16.931], [9.163, 4.01, 17.174], [3.514, 8.799, 16.906], [5.78, 11.144, 15.548], [1.532, 3.295, 14.425], [0.037, 5.72, 15.776], [0.637, 3.932, 16.33], [0.218, 7.224, 17.023], [4.308, 2.28, 14.722], [10.07, 10.127, 12.12], [5.378, 1.068, 20.238], [3.234, 1.647, 10.639], [5.112, 7.626, 16.262], [0.354, 1.78, 16.199]]}, "run_times": ["melt and quench of 2 cells with the learned potential PET-MAD, 64 runs (172 atoms): 4,223 to 6,069 s each on 4 vCPUs (AMD EPYC).", "r²SCAN relaxation, 127 runs (172 atoms): 439 to 5,403 s each on 16 vCPUs (AMD EPYC, Intel Xeon).", "HSE06 single point, 4 runs (172 atoms): 706 to 1,193 s each on 16 vCPUs (AMD EPYC, Intel Xeon)."]}